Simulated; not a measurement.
{"formula": "Ba6MgIn2", "space_group": "C2/m", "property": "relaxed structure and formation energy", "method": {"name": "r²SCAN", "program": "dft", "known_error": "On alloys and other crystals with few anions or none in our tests, it missed measured formation enthalpies by 0.05 eV per atom and volumes by 1.5% on average. Its competing phases and elements may have used any of our builds. Put on one zero, their energies agreed within 0.13 meV per atom in nine of ten, but about one magnetic run in fifty ended in another state."}, "notes": ["A learned potential took the relaxation's first steps, and DFT finished it. No distortion of lower symmetry was looked for, except any that an order of spins or orbitals brings, so the crystal may be unstable against one.", "The hull is built from a list of measured and predicted phases of these elements, in the same method. Most of those were relaxed by a learned potential and then loosely by DFT, which in a few left the potential's cell as it was.", "The states at the Fermi level are averaged over about 0.1 eV.", "A label such as Ba1 counts that element's sites, in the structure's order.", "The formation energy is relative to bcc Ba, hcp Mg and tetragonal In.", "Our list of phases has no other structure of this formula, so none was compared."], "caution": "Some of these results are doubtful; see the notes after them.", "structure": {"cell": {"a": 9.288, "b": 10.819, "c": 9.309, "beta": 111.43}, "sites": [["Ba", "4i", 0.1875, 0, 0.454], ["Ba", "8j", 0.0618, 0.3112, 0.8084], ["Mg", "2a", 0, 0, 0], ["In", "4i", 0.2217, 0, 0.8419]], "relaxed_in": "r²SCAN", "before_relaxation": {"source": "a calculated one from the Alexandria database", "space_group": "C2/m", "cell": {"a": 9.138, "b": 10.856, "c": 9.372, "beta": 111.25}, "sites": [["Ba", "4i", 0.1928, 0, 0.4534], ["Ba", "8j", 0.0607, 0.3088, 0.8043], ["Mg", "2a", 0, 0, 0], ["In", "4i", 0.2284, 0, 0.844]]}}, "values": {"formation_energy_eV_per_atom": -0.287, "energy_above_hull_meV_per_atom": 41, "cohesive_energy_eV_per_atom": 2.37, "band_gap_eV": 0.0, "states_at_fermi_level_per_eV_per_atom": 0.44, "unenhanced_sommerfeld_coefficient_mJ_per_K2_per_mol_of_atoms": 1.04, "density_g_per_cm3": 4.11, "volume_Å3_per_atom": 48.38, "magnetic_order": "ferromagnetic", "kind_of_order_is_decided_in_this_method": false, "net_moment_μB_per_formula_unit": 1.88, "dimensions_of_bonding": 3, "is_polar": false, "nearest_neighbours_Å": {"Mg–In": 2.94, "Ba–In": 3.51}, "neighbours": {"Ba1": "2 In at 3.51 and 3.79 Å, 7 Ba at 3.88 to 4.44 Å and 1 Mg at 3.94 Å", "Ba2": "3 In (1 at 3.65, 1 at 3.75 and 1 at 3.87 Å), 2 Mg at 3.95 and 4.31 Å and 6 Ba at 4.09 to 4.44 Å", "Mg": "2 In at 2.94 Å (180° apart) and 10 Ba (2 at 3.94, 4 at 3.95 and 4 at 4.31 Å) [icosahedron]", "In": "1 Mg at 2.94 Å and 8 Ba at 3.51 to 3.87 Å"}, "lowest_mixture_of_other_formulas": [{"formula": "Ba28In11", "space_group": "Imm2", "share_of_atoms": 0.788, "formation_energy_eV_per_atom": -0.395, "structure_is_by_analogy": true}, {"formula": "BaMg2", "space_group": "P6_3/mmc", "share_of_atoms": 0.167, "formation_energy_eV_per_atom": -0.097, "structure_is_from": "the Materials Project"}, {"formula": "Ba", "share_of_atoms": 0.045}], "energy_above_that_mixture_meV_per_atom": 41}, "notes_on_the_results": {"notes": ["A rougher run with slight opposed spins ended close enough in energy to parallel spins that those may not be the lowest, so the kind of order isn't decided.", "DFT often gives a metal weak moments that the real one lacks, so this one's may not be real."]}, "run_times": {"relaxation_and_ground_state": ["The learned potential PET-MAD, first guess at the structure, which DFT may not use (9 atoms): 12 s on 4 vCPUs (AMD EPYC).", "r²SCAN single point, 2 runs (9 atoms): 16 s (100 k-points, light settings) and 32 s (30 k-points, spin-polarised) on 4 vCPUs (AMD EPYC).", "r²SCAN single point, 8 runs (spin-polarised, light settings): from 13 s (9 atoms, 96 k-points) to 93 s (9 atoms, 100 k-points) on 16 vCPUs (AMD EPYC), summing to 5.0 min.", "r²SCAN relaxation, 4 runs (9 atoms): from 22 s (100 k-points, 6 steps) to 43 s (96 k-points, spin-polarised, 6 steps) on 16 vCPUs (AMD EPYC), summing to 2.2 min.", "r²SCAN single point with band energies, 2 runs (9 atoms, 245 k-points, spin-polarised): 36 s (bands at 37 k-points) and 57 s (bands at 177 k-points) on 16 vCPUs (AMD EPYC).", "Together these used 2.4 vCPU-hours."]}}